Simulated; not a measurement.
{"formula": "Hf2Zn3Ga", "space_group": "Pmm2", "property": "electric field gradients and quadrupole couplings", "method": {"name": "r²SCAN", "program": "dft", "known_error": "In our tests on 74 crystals, 83 quadrupole couplings of various elements lay typically 10% from the measured ones, and within 25% four times in five, though small ones can be far off."}, "notes": ["The gradients are for atoms at rest. Vzz is the tensor's principal value of largest size. A coupling is the size of eQVzz/h, for the isotope's tabulated quadrupole moment Q (Stone, IAEA, INDC(NDS)-0833, 2021). A site's number counts its element's sites in the structure's order.", "Spin–orbit coupling is left out, which can move the gradients at and beside Hf. In our tests it moved some heavy elements' by next to nothing, and Bi's in Bi₂Se₃ by over half."], "values": {"sites": {"Hf1": {"Vzz_1e21_V_per_m2": -27.5, "asymmetry": 0.1, "isotope": "177Hf", "quadrupole_coupling_size_MHz": 2243, "highest_NQR_line_MHz": 480}, "Hf2": {"Vzz_1e21_V_per_m2": -29.6, "asymmetry": 0.08, "isotope": "177Hf", "quadrupole_coupling_size_MHz": 2416, "highest_NQR_line_MHz": 517}, "Zn1": {"Vzz_1e21_V_per_m2": 2.94, "asymmetry": 0.6, "isotope": "67Zn", "quadrupole_coupling_size_MHz": 8.67, "highest_NQR_line_MHz": 2.45}, "Zn2": {"Vzz_1e21_V_per_m2": 4.73, "asymmetry": 0.11, "isotope": "67Zn", "quadrupole_coupling_size_MHz": 14.0, "highest_NQR_line_MHz": 4.18}, "Zn3": {"Vzz_1e21_V_per_m2": 4.12, "asymmetry": 0.5, "isotope": "67Zn", "quadrupole_coupling_size_MHz": 12.2, "highest_NQR_line_MHz": 3.49}, "Ga": {"Vzz_1e21_V_per_m2": 6.15, "asymmetry": 0.1, "Vzz_axis": "along a", "isotope": "69Ga", "quadrupole_coupling_size_MHz": 25.4, "highest_NQR_line_MHz": 12.7}}}, "structure": {"cell": {"a": 3.154, "b": 4.264, "c": 7.374}, "sites": [["Hf", "1a", 0, 0, 0], ["Hf", "1b", 0, 0.5, 0.4982], ["Zn", "1c", 0.5, 0, 0.3363], ["Zn", "1c", 0.5, 0, 0.6676], ["Zn", "1d", 0.5, 0.5, 0.8287], ["Ga", "1d", 0.5, 0.5, 0.1645]], "relaxed_in": "r²SCAN", "starting_structure": "a calculated one from the Alexandria database"}, "ground_state": {"method": "r²SCAN", "program": "dft", "energy_above_hull_meV_per_atom": 6, "magnetic_order": "none"}, "notes_on_the_results": {"notes": ["By Löwdin's projections, Ga's p orbital along the axis of Vzz holds 0.84 electrons, and the two across it 1.07 each on average. These counts move charge from anions to cations, so they compare only between sites with like neighbours, and to about 0.03 electron. In our tests such counts followed large changes of a gradient, but not always those of about 10%.", "At Hf1, Hf2, Zn1, Zn2 and Zn3, a coarser mesh of k-points may change the gradient by up to a quarter, or by 0.04 × 10²¹ V/m² where it is small.", "The remaining notes are on the crystal's structure and ground state.", "The crystal lies 6 meV per atom above another structure of this formula, one from Alexandria in space group Fmmm."]}, "run_times": {"this_property": ["r²SCAN single point with electric field gradients (6 atoms, 3,952 k-points): 32 s on 16 vCPUs (AMD EPYC).", "r²SCAN single point with electric field gradients (6 atoms, 1,848 k-points): 56 s on 4 vCPUs (AMD EPYC).", "r²SCAN single point (6 atoms, 880 k-points): 34 s on 4 vCPUs (AMD EPYC).", "Together these used 15 vCPU-minutes."]}}